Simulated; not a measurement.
{"formula": "Ca2MgS3", "space_group": "Immm", "property": "band gap", "method": {"name": "HSE06, without phonons or spin–orbit coupling, but for the values that name the coupling", "program": "dft", "known_error": "In our tests on 150 semiconductors to which it gave 1 to 4 eV, HSE06 missed the measured gap by 0.3 eV on average, and was up to about 1 eV too narrow in ionic ones."}, "notes": ["HSE06's band edges were sought on its k-mesh, at points where the ground state's bands lie at or near their edges, and where its own levels pointed to a narrower gap. So a place that symmetry doesn't fix is usually taken from those bands, and is only rough.", "Coordinates of k are in the reciprocal axes of the conventional cell."], "caution": "The crystal's structure or ground state is in some doubt; see the notes after the results.", "values": {"band_gap_eV": 3.66, "gap_type": "indirect", "valence_top_at": "Γ", "conduction_bottom_at": "zone-boundary point k = (0, 0, 1)", "least_direct_gap_eV": 4.28, "least_direct_gap_at": "near k = (0, 0, 0.84)", "band_gap_with_spin_orbit_eV": 3.64}, "structure": {"cell": {"a": 3.899, "b": 5.594, "c": 11.725}, "sites": [["Ca", "4i", 0, 0, 0.3325], ["Mg", "2a", 0, 0, 0], ["S", "2d", 0.5, 0, 0.5], ["S", "4j", 0.5, 0, 0.1548]], "relaxed_in": "r²SCAN", "starting_structure": "a calculated one from the Alexandria database"}, "ground_state": {"method": "r²SCAN", "program": "dft", "energy_above_hull_meV_per_atom": 40, "band_gap_eV": 3.06, "magnetic_order": "none"}, "notes_on_the_results": {"notes": ["The gap with spin–orbit coupling is HSE06's, less the 0.02 eV that the coupling takes from the gap in r²SCAN on this structure.", "The remaining notes are on the crystal's structure and ground state.", "Another structure of this formula, one from OQMD in space group P-3m1, lies 13 meV per atom below the crystal."]}, "run_times": {"this_property": ["HSE06 single point with band energies, 2 runs (6 atoms, 48 k-points, bands at 1 k-point): 8 to 10 s each on 16 vCPUs (Intel Xeon).", "r²SCAN+SOC single point with band energies (6 atoms, 64 k-points, with a search for the band edges over many further k-points): 15 s on 16 vCPUs (Intel Xeon).", "Together these used 8.8 vCPU-minutes.", "Of these, the runs added for a study of the band edges with spin–orbit coupling (methods run: r²SCAN+SOC) used 4.0 vCPU-minutes.", "A calculation may also rest on runs that weren't added for it."]}}